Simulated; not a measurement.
{"formula": "Ba2Au2Sn", "space_group": "C2/c", "property": "Mössbauer parameters", "of": {"nucleus": "119Sn"}, "method": {"name": "r²SCAN", "program": "dft", "known_error": "In our tests its isomer shifts missed 27 measured ones by 0.12 mm/s on average, and its splittings were typically a quarter off, and too large for tin(II)."}, "notes": ["The parameters are for atoms at rest. Velocities are for the γ ray of 23.87 keV. The splitting has the sign of eQVzz, for the excited level's tabulated quadrupole moment Q of −132 mb (Stone, IAEA, INDC(NDS)-0833, 2021).", "The isomer shift is against CaSnO₃ or SnO₂, from the density at the nucleus by a straight line that is fitted to the measured shifts of 27 sites. How well it ranks similar crystals hasn't been tested.", "Spin–orbit coupling is left out, which can move the gradients at and beside Au and Sn. In our tests it moved some heavy elements' by next to nothing, and Bi's in Bi₂Se₃ by over half."], "structure": {"cell": {"a": 11.145, "b": 6.258, "c": 9.025, "beta": 105.9}, "sites": [["Ba", "8f", 0.1493, 0.1469, 0.1489], ["Au", "8f", 0.1387, 0.3693, 0.4876], ["Sn", "4e", 0, 0.6572, 0.25]], "relaxed_in": "r²SCAN", "starting_structure": "a calculated one from the Alexandria database"}, "values": {"sites": {"Sn": {"isomer_shift_mm_per_s": 1.97, "quadrupole_splitting_mm_per_s": -0.94, "Vzz_1e21_V_per_m2": 11.2, "asymmetry": 0.29, "Vzz_axis": "towards a neighbouring Au"}}}, "ground_state": {"method": "r²SCAN", "program": "dft", "energy_above_hull_meV_per_atom": 38, "magnetic_order": "none"}, "notes_on_the_results": {"notes": ["By Löwdin's projections, Sn's valence shell holds 1.46 s and 3.10 p electrons, of which the p orbital along the axis of Vzz holds 0.97 electrons, and the two across it 1.06 each on average. These counts move charge from anions to cations, so they compare only between sites with like neighbours, and to about 0.03 electron. In our tests an imbalance of under 0.2 electron followed the gradient poorly. In a few test crystals an s electron was worth about +3.6 mm/s of shift, and a p electron −0.4.", "The remaining notes are on the crystal's structure and ground state.", "Another structure of this formula, one from Alexandria in space group Immm, lies 9 meV per atom below the crystal."]}, "run_times": {"this_property": ["r²SCAN single point with electric field gradients, 2 runs (10 atoms): 22 s (600 k-points) and 40 s (1,352 k-points) on 16 vCPUs (AMD EPYC).", "r²SCAN single point (10 atoms, 300 k-points): 19 s on 16 vCPUs (AMD EPYC).", "Together these used 22 vCPU-minutes."]}}